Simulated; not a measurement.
{"material": "amorphous Ti₆₀Bi₄₀ oxide", "nominal_atomic_percent": {"Bi": 14.29, "O": 64.29, "Ti": 21.43}, "how_its_cells_were_made": "The learned potential PET-MAD-S 1.6 cooled 6 melts of about 98 atoms (starting temperature 3300 to 4000 K) at 73 to 87 K/ps, with its pressure corrected to DFT's, to 45% of their starting temperature, and then to 300 K in a few ps. VASP, in r²SCAN+rVV10 without spin, then relaxed each glass's atoms and volume at 0 K. Springs kept the hot anions from pairing. So fast a quench leaves more disorder than a real glass has, and the composition may really crystallise or unmix.", "cells": 6, "density": {"method": "The volume that VASP's r²SCAN+rVV10 gave after the learned potential's quench.", "known_error": "It was 4% from the measured density (root mean square) in 45 oxide glasses and dense films.", "g_per_cm3": 6.18}, "thermal_conductivity": {"method": "Calculated by the harmonic theory of Allen and Feldman, in r²SCAN+rVV10 without spin, by our plane-wave PAW DFT code. That relaxed each cell's atoms again at its volume, to 0.003 eV/Å, and found its force constants by perturbation theory, at 500 eV and Γ. They were interpolated to 4×4×4 wavevectors, with the long-ranged forces of the Born charges. A mode's diffusivity sums its couplings to the others by the heat flux, and we gave that sum's delta function a Gaussian's standard deviation of 1.1 meV, which is four spacings of the lower half of the modes. The modes have Bose–Einstein statistics, and the structure is frozen at every temperature. Anharmonicity, the long free paths of sound waves, any electrons' heat and a film's interfaces are left out.", "known_error": "It usually reads low, and it failed its check on films. For about 55 bulk oxide glasses at room temperature, it gave a median 0.8 of the measured value, and 0.65 to 1.1 for eight in ten. About a quarter of those were measured as diffusivities, which we multiplied by our own heat capacities. For 19 oxide and nitride films the median was 0.8 too, but that range was 0.5 to 1.6, and it predicted the changes between one laboratory's films no better than assuming none. In–Zn and In–Ga–Zn oxides read 0.45 to 0.75, and no oxide of Hf or Zr could be checked. Other temperatures are nearly unchecked, and the cold values can be much lower still, as Si₃N₄'s was at 100 K.", "numerical_tests": "In tests on three to fourteen oxide cells each, other k-points, a higher cutoff or HSE06 moved the value at 300 K by under 2%. Twice the atoms moved Al₂O₃'s by 2%, and SiO₂'s by −1 ± 8%. VASP's force constants, with our own sum, agreed within 3% in two cells.", "at_300_k_w_per_m_k": 0.802, "its_standard_error_over_the_cells": 0.01, "by_cell_at_300_k_w_per_m_k": {"1": 0.806, "2": 0.756, "3": 0.813, "4": 0.794, "5": 0.81, "6": 0.835}, "thermal_diffusivity_at_300_k_mm2_per_s": 0.34, "by_temperature_w_per_m_k": {"100 K": 0.366, "150 K": 0.531, "200 K": 0.653, "250 K": 0.74, "300 K": 0.802, "400 K": 0.88, "500 K": 0.923, "600 K": 0.949}}, "minimum_thermal_conductivity": {"method": "Cahill and Pohl's formula, for comparison, with the speeds of sound from Voigt's averages of VASP's r²SCAN+rVV10 elastic constants. For those a learned potential proposed how the ions follow a strain.", "known_error": "For about 75 oxides and nitrides, the value at 300 K was a median 1.0 times the measured one, and 0.7 to 1.6 for eight in ten. Such cells' Young's moduli average about a fifth under the measured ones, so the speeds are probably a tenth low.", "longitudinal_and_transverse_speeds_km_per_s": [4.28, 2.29], "at_300_k_w_per_m_k": 0.8, "at_high_temperature_w_per_m_k": 0.87}, "thermodynamics": {"method": "Our harmonic sums over the same r²SCAN+rVV10 modes of our DFT code, at constant volume.", "known_error": "They weren't checked against measurements. They leave out anharmonicity, expansion, the glass transition and the configurational entropy.", "heat_capacity_j_per_g_k": {"100 K": 0.168, "150 K": 0.246, "200 K": 0.306, "250 K": 0.35, "300 K": 0.382, "400 K": 0.422, "500 K": 0.445, "600 K": 0.459}, "vibrational_entropy_at_300_k_j_per_k_and_mole_of_atoms": 21.8, "zero_point_energy_mev_per_atom": 64.9}, "vibrations": {"method": "Our sums over the same harmonic r²SCAN+rVV10 modes and Allen–Feldman diffusivities of our DFT code, with the cells pooled. A participation ratio is 1 where all atoms share a mode's energy equally.", "known_error": "They weren't checked against measurements. In four cells of various glasses, VASP's wavenumbers agreed within about 5 cm⁻¹ (root mean square). So small a cell describes the lowest band poorly, and overstates a localised mode's participation ratio.", "columns": ["per cent of the modes", "their mean diffusivity in mm²/s", "per cent of the conductivity at 300 K", "their mean participation ratio at Γ", "per cent of the infrared intensity at Γ, by the Born charges of every cell"], "by_wavenumber_per_cm": {"0 to 50": [3.6, 0.502, 6.8, 0.13, 0.3], "50 to 100": [9.9, 0.297, 11.1, 0.16, 1.9], "100 to 150": [8.1, 0.322, 9.6, 0.36, 3.9], "150 to 200": [8.2, 0.369, 10.9, 0.44, 4.7], "200 to 250": [8.7, 0.38, 11.4, 0.43, 6.9], "250 to 300": [8.3, 0.369, 10.1, 0.42, 7.7], "300 to 350": [7.9, 0.355, 8.8, 0.4, 8.5], "350 to 400": [7.4, 0.33, 7.2, 0.4, 10.0], "400 to 450": [7.1, 0.31, 6.0, 0.36, 9.4], "450 to 500": [6.1, 0.296, 4.6, 0.33, 9.6], "500 to 550": [5.4, 0.304, 3.8, 0.3, 10.7], "550 to 600": [4.7, 0.315, 3.1, 0.31, 7.8], "600 to 650": [3.9, 0.325, 2.4, 0.3, 7.4], "650 to 700": [2.7, 0.332, 1.5, 0.29, 3.9], "700 to 750": [2.5, 0.306, 1.2, 0.24, 2.6], "750 to 800": [2.4, 0.252, 0.8, 0.2, 2.2], "800 to 850": [2.1, 0.207, 0.5, 0.13, 1.7], "850 to 900": [0.9, 0.119, 0.1, 0.08, 0.6], "900 to 950": [0.1, 0.168, 0.0, 0.05, 0.2]}}, "dielectric_response": {"method": "Perturbation theory in r²SCAN+rVV10 by our DFT code, on a shifted 2×2×2 mesh, with the ions' part from the harmonic modes at Γ. One soft mode can dominate that part in a cell, so these are medians over every cell.", "known_error": "These weren't themselves checked against measurements. In 356 oxide cells both constants were a median 2% above those of a method in VASP, whose static constant erred by about 25% against measured oxides. That one was 1.6 to 1.8 times too high for five of nine films with much La or Zr, and only 0.4 to 0.6 of the four highest measured constants, those of Nb₂O₅, SrTa₂O₆, LaLuO₃ and a bismuth borate.", "electronic_dielectric_constant": 5.54, "static_dielectric_constant": 34.7, "mean_born_charges_e": {"Bi": 4.55, "O": -2.72, "Ti": 5.12}}, "run_times": ["r²SCAN+rVV10 relaxation, perturbation theory with a field and Allen–Feldman sums in our DFT code, 6 runs (98 atoms): 598 to 708 s each on 16 vCPUs (AMD EPYC, Intel Xeon)."]}